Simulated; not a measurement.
{"formula": "C19H15N3", "space_group": "P-1", "property": "band gap", "method": {"name": "HSE06, without phonons or spin–orbit coupling, but for the values that name the coupling", "program": "dft", "known_error": ""}, "notes": ["Coordinates of k are in the reciprocal axes of the conventional cell."], "values": {"band_gap_eV": 3.75, "gap_type": "indirect", "valence_top_at": "zone-boundary point k = (0, 0.5, 0)", "conduction_bottom_at": "Γ", "least_direct_gap_eV": 3.79, "least_direct_gap_at": "zone-boundary point k = (0, 0.5, 0)", "band_gap_with_spin_orbit_eV": 3.75}, "structure": {"cell": {"a": 8.039, "b": 8.278, "c": 11.284, "alpha": 77.46, "beta": 81.24, "gamma": 71.22}, "sites": [["C", "2i", 0.0093, 0.3128, 0.4454], ["C", "2i", 0.0129, 0.6109, 0.7717], ["C", "2i", 0.024, 0.8365, 0.1905], ["C", "2i", 0.0605, 0.3942, 0.3307], ["C", "2i", 0.0926, 0.175, 0.8858], ["C", "2i", 0.1165, 0.7739, 0.5423], ["C", "2i", 0.1272, 0.7434, 0.9726], ["C", "2i", 0.1369, 0.7, 0.7586], ["C", "2i", 0.19, 0.7808, 0.644], ["C", "2i", 0.2042, 0.7964, 0.1559], ["C", "2i", 0.2581, 0.7489, 0.041], ["C", "2i", 0.3131, 0.9738, 0.2582], ["C", "2i", 0.3287, 0.811, 0.2339], ["C", "2i", 0.4053, 0.2821, 0.0192], ["C", "2i", 0.4161, 0.7199, 0.961], ["C", "2i", 0.4279, 0.9918, 0.3315], ["C", "2i", 0.429, 0.3167, 0.639], ["C", "2i", 0.4441, 0.1536, 0.6162], ["C", "2i", 0.4594, 0.6655, 0.2851], ["H", "2i", 0.0237, 0.454, 0.1388], ["H", "2i", 0.028, 0.1225, 0.7228], ["H", "2i", 0.0651, 0.3194, 0.5252], ["H", "2i", 0.1567, 0.4641, 0.3207], ["H", "2i", 0.1577, 0.8374, 0.4535], ["H", "2i", 0.2326, 0.1445, 0.8557], ["H", "2i", 0.2124, 0.086, 0.2174], ["H", "2i", 0.2879, 0.8478, 0.6358], ["H", "2i", 0.3146, 0.3148, 0.0983], ["H", "2i", 0.3298, 0.4306, 0.5982], ["H", "2i", 0.3558, 0.3746, 0.9383], ["H", "2i", 0.3558, 0.1397, 0.5579], ["H", "2i", 0.4053, 0.1548, 0.0066], ["H", "2i", 0.4175, 0.1199, 0.3463], ["H", "2i", 0.4731, 0.5387, 0.2657], ["N", "2i", 0.0451, 0.2215, 0.9947], ["N", "2i", 0.2104, 0.7087, 0.8617], ["N", "2i", 0.3849, 0.6982, 0.8548]], "relaxed_in": "r²SCAN+rVV10", "starting_structure": "a measured one from the Crystallography Open Database"}, "ground_state": {"method": "r²SCAN+rVV10", "program": "dft", "energy_above_hull_meV_per_atom": 194, "band_gap_eV": 3.01, "magnetic_order": "none"}, "notes_on_the_results": {"notes": ["Spin–orbit coupling doesn't change the gap in r²SCAN on this structure, and so is taken not to change HSE06's."]}, "run_times": {"this_property": ["HSE06 single point with band energies (74 atoms, 12 k-points, bands at 8 k-points): 26 s on 32 vCPUs (AMD EPYC).", "r²SCAN single point, 2 runs (74 atoms): 7 s (18 k-points) and 15 s (60 k-points) on 16 vCPUs (AMD EPYC).", "r²SCAN single point with band energies, 2 runs (74 atoms, 18 k-points): 29 s (bands at 100 k-points) and 37 s (bands at 68 k-points) on 16 vCPUs (AMD EPYC).", "r²SCAN+SOC single point with band energies (74 atoms, 18 k-points, with a search for the band edges over many further k-points): 32 s on 16 vCPUs (AMD EPYC).", "Together these used 46 vCPU-minutes.", "Of these, the runs added for a study of the band edges with spin–orbit coupling (methods run: r²SCAN, r²SCAN+SOC) used 32 vCPU-minutes.", "A calculation may also rest on runs that weren't added for it."]}}